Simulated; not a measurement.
{"fragment": "Zn(acac)", "formula": "ZnC5H7O2", "abbreviations": {"acac": "acetylacetonate, C5H7O2"}, "face": "Ir(111)", "about": "Part of a network of reactions for the thermal atomic layer deposition of Ir on itself. The slab was cut from the crystal at rev-vdW-DF2's lattice (a = 3.859 Å), and is 11.1 Å thick, with its lowest 67% of atoms held. In rev-vdW-DF2's tests of this slab with Cl, CO and an adatom, a finer k-mesh than the energies' moved an energy of adsorption by up to 0.02 eV (1.0%), a wider cell (where the site was the same) by 0.05 eV (2.3%), and more held layers by 0.06 eV (2.9%), where the percentages are of those energies' mean size.", "method": "Plane-wave PAW DFT. rev-vdW-DF2 made the structures and vibrations, from starts that learned potentials proposed, and r²SCAN+rVV10, optB88-vdW and RPBE are single points on those structures. optB88-vdW is close kin to rev-vdW-DF2, so their agreement shows little, and RPBE has no dispersion, so it binds large fragments too weakly. A star marks what is adsorbed. Each fragment is alone in its cell on a clean face, where a film that grows is crowded and rough. Energies are electronic, with no zero-point energy unless they say so. The slab is Ir96, with its lowest 64 atoms held, in a cell of 1.03 nm² by 30 Å, with a dipole correction. Its k-mesh is 2×2 shifted for structures and 3×3 shifted for energies, which are extrapolated from a Gaussian smearing of 0.2 eV. Each energy had a search for lower electronic states. rev-vdW-DF2's also tested for a magnet, and the other methods have spin only where it found one. Free molecules and solids were relaxed in rev-vdW-DF2 too, in cells and meshes of their own, and each method has one cutoff for them and the slab. Atoms count as bonded within 1.22 times the sum of their covalent radii plus 0.1 Å, and hollows of different stacking aren't told apart. Wavenumbers are with the slab held still, so by the reduced mass the stretch of a bond to one of its atoms is too low, by up to about half where that atom is much the lighter.", "search": "The learned potential PET-MAD relaxed 112 starts, which were made by docking it at random sites. It then tried 96 changes to the lowest. Another learned potential relaxed 144 more starts. DFT relaxed 5 of the proposed structures.", "known_errors": ["Against 9 binding energies of H, O and small molecules on Ru, Rh and Ir, derived from measurements, the mean absolute error was 0.33 eV (29% of the mean size) in rev-vdW-DF2, 0.49 (43%) in r²SCAN+rVV10, 0.33 (29%) in optB88-vdW and 0.29 (25%) in RPBE. In rev-vdW-DF2, all of them were too strong. RPBE's error is mostly that of NH₃ and two alkanes, which it binds too weakly or not at all. In rev-vdW-DF2, 7 differences between them of over 0.2 eV (0.61 on average) were 25% off, and 100% had the right sign. So rev-vdW-DF2 missed our pass mark (0.2 eV and 25%, with differences under 50% off and 85% right in sign). Trends between faces are barely tested. No measured case had a halogen, a precursor or a large ligand, or was on Mo or a compound.", "In all 26 whole reactions that were checked against tabulated enthalpies (of metal halides, carbonyls and RuO₄), all four methods put the way from the gaseous precursor to the film too far uphill, by a mean 1.6 to 1.9 eV a molecule (47% to 57% of the mean size). Their spread doesn't show this error, and how it's shared among the steps is unknown.", "A random 75 early fragments were searched again, about three times as hard and from another seed. In rev-vdW-DF2 that found a state over 0.1 eV lower (3% of a mean formation energy) in 6 of them, by at most 0.8 eV. The larger ones among them had had about 50 to 65 starts on PET-MAD, where later ones have 112."], "first_starts_that_became_something_else_on_PET-MAD": {"Zn* + acac*": 1}, "formation_energy_eV": {"reaction": "Zn(solid) + 5 CH4(g) + 2 H2O(g) → Zn(acac)* + 8.5 H2(g)", "rev-vdW-DF2": 3.35, "r²SCAN+rVV10": 3.62, "optB88-vdW": 3.23, "RPBE": 5.86, "range": "2.63 eV, 66% of their mean size (0.39 eV without RPBE)", "signs": "agree"}, "in_rev-vdW-DF2": {"bonded": "Zn to 3 Ir; C to 1 Ir (×2); O to 1 Ir", "bonds_to_the_slab_Å": {"Zn1–Ir(s)": [2.55, 2.61, 2.67], "C6–Ir(s)": [2.2], "O7–Ir(s)": [2.09], "C8–Ir(s)": [2.19]}, "own_bonds_Å": {"C2–C6": 1.52, "Zn1–O7": 2.21, "C6–O7": 1.4, "C6–C8": 1.51, "C8–C10": 1.47, "C10–C11": 1.5, "Zn1–O15": 1.97, "C10–O15": 1.27}, "bader_charge_e": 0.05, "bader_charges_e": {"Zn1": 0.81, "C2": 0.03, "C6": 0.44, "O7": -0.99, "C8": -0.12, "C10": 0.82, "C11": 0.01, "O15": -1.14}, "work_function_eV": {"clean": 5.75, "with_it": 4.68}, "d_band_centre_of_the_bonded_atoms_when_clean_eV": -2.13, "largest_move_of_a_slab_atom_Å": 0.14, "wavenumbers_cm-1": "65 74 92 108 123 144 160 165 197 236 249 274 313 358 377 455 526 550 618 653 800 851 928 951 978 1000 1003 1072 1135 1171 1330 1335 1339 1395 1412 1421 1423 1478 2902 2933 2974 2997 3005 3032 3042", "poses_and_their_eV_above_it_on_the_structures_mesh": [["Zn to 3 Ir; C to 1 Ir (×2); O to 1 Ir", 0.0], ["Zn to 3 Ir; C to 1 Ir", 0.01], ["Zn to 3 Ir; C to 1 Ir (×2); O to 1 Ir", 0.02], ["Zn to 3 Ir; C to 1 Ir", 0.05], ["Zn to 3 Ir; O to 1 Ir; C to 1 Ir", 0.25]], "structure_Å": "Zn1 0.00 0.00 2.07; C2 -4.00 -1.19 3.19; H3 -4.06 -2.27 3.02; H4 -3.51 -1.01 4.17; H5 -5.02 -0.78 3.23; C6 -3.19 -0.52 2.10; O7 -1.91 -1.10 2.01; C8 -3.12 0.99 2.18; H9 -4.11 1.41 2.42; C10 -2.10 1.69 2.97; C11 -2.48 3.02 3.56; H12 -3.34 3.47 3.05; H13 -2.73 2.87 4.62; H14 -1.62 3.70 3.51; O15 -0.95 1.26 3.26; Ir(s) -1.42 -0.90 -0.01; Ir(s) -0.02 1.58 -0.01; Ir(s) 1.36 -0.85 0.08; Ir(s) -4.12 -0.84 0.14; Ir(s) -2.79 1.57 0.10"}, "run_times": ["a search for a fragment's poses with the learned potential PET-MAD (111 atoms): 2,304 s on 16 vCPUs (Intel Xeon).", "relaxations with a learned potential, and not DFT (111 atoms): 29 s on one shared H100.", "rev-vdW-DF2 relaxation of a slab, 6 runs (96 to 111 atoms): 58 to 1,029 s each on 16 vCPUs (AMD EPYC, Intel Xeon).", "rev-vdW-DF2 single point on a slab, with a search for lower electronic states, 4 runs (96 to 111 atoms): 37 to 1,176 s each on 16 vCPUs (AMD EPYC, Intel Xeon).", "r²SCAN+rVV10 single point on a slab, with a search for lower electronic states, 2 runs (96 to 111 atoms): 257 to 276 s each on 16 vCPUs (AMD EPYC).", "optB88-vdW single point on a slab, with a search for lower electronic states, 2 runs (96 to 111 atoms): 70 to 138 s each on 16 vCPUs (AMD EPYC).", "RPBE single point on a slab, with a search for lower electronic states, 2 runs (96 to 111 atoms): 52 to 61 s each on 16 vCPUs (AMD EPYC).", "rev-vdW-DF2 force constants of an adsorbate by finite differences in the DFT code, 3 runs (111 atoms): 657 to 3,728 s each on 16 vCPUs (AMD EPYC, Intel Xeon)."]}